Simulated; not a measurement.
{"formula": "IrTe6Br3", "space_group": "R-3c", "property": "electronic permittivity and Born charges", "method": {"name": "HSE06 perturbation theory, with the ions held, on the structure from r²SCAN+rVV10", "program": "dft", "known_error": "In our tests of HSE06 on 19 crystals without moments, the electronic permittivity was typically 2% from the measured one, and at worst 35% too low."}, "notes": ["The indices and the reflectance, at normal incidence, hold well below the gap and above the vibrations, and the polarisability is by Clausius and Mossotti's relation. A single permittivity is a mean over directions, and the single index and the reflectance follow from the mean electronic permittivity. The principal indices are listed lowest first, and the birefringence is their spread.", "Tensors have x along a and y in the plane of a and b, and a Born tensor is that of the atom at its site's listed position, with a row for each direction of the field.", "The structure's stability wasn't tested in HSE06.", "The values leave out spin–orbit coupling.", "The remaining notes are on the crystal's structure and ground state.", "In our tests on compounds of Rh, Ir, Pd, Pt or Au with oxygen or a halogen, the gap in r²SCAN+rVV10 was typically 30 to 50% narrower than HSE06's, which may itself be too wide.", "With spin–orbit coupling a gap in r²SCAN+rVV10 is usually too narrow, so it needn't be nearer the real one than the gap without."], "caution": "Some of these results are doubtful; see the notes after them.", "values": {"electronic_permittivity": 9.17, "refractive_index": 3.03, "principal_refractive_indices": [2.765, 2.765, 3.497], "birefringence": 0.732, "reflectance_below_the_gap": 0.254, "electronic_polarisability_Å3_per_formula_unit": 54.1, "electronic_permittivity_tensor": [[7.64, 0, 0], [0, 7.64, 0], [0, 0, 12.2]], "born_charges_e": [{"site": "Ir", "mean": -0.88, "tensor": [[-0.45, 0, 0], [0, -0.45, 0], [0, 0, -1.75]]}, {"site": "Te", "mean": 1.33, "tensor": [[1.15, 1.1, 1.67], [1.39, 1.17, 0.94], [3.13, 1.33, 1.66]]}, {"site": "Br", "mean": -2.36, "tensor": [[-3.26, 0, 0], [0, -1.07, -0.55], [0, -1.86, -2.74]]}]}, "structure": {"cell": {"a": 14.773, "c": 9.832}, "sites": [["Ir", "6a", 0, 0, 0.25], ["Te", "36f", 0.0746, 0.1715, 0.0951], ["Br", "18e", 0.7296, 0, 0.25]], "relaxed_in": "r²SCAN+rVV10", "starting_structure": "a calculated one from the Materials Project"}, "ground_state": {"method": "r²SCAN+rVV10", "program": "dft", "energy_above_hull_meV_per_atom": 0, "magnetic_order": "none"}, "notes_on_the_results": {"notes": ["Where the gap without exact exchange is narrow or closed, as it is here, HSE06's electronic permittivity can be far off.", "The remaining notes are on the crystal's structure and ground state.", "The ground state's band edges weren't searched for again with spin–orbit coupling, so its gap with that may be too wide."]}, "run_times": {"this_property": ["HSE06 single point (20 atoms, 3×3×3 k-mesh): 30 s on 16 vCPUs (AMD EPYC).", "HSE06 DFPT permittivity and Born charges with their ground state (20 atoms, 3×3×3 k-mesh, further k-points of its own for the field's response): 5.4 min on 32 vCPUs (Intel Xeon).", "Together these used 3.0 vCPU-hours."]}}